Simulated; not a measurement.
{"formula": "NH4Zn(NH3)PO4", "space_group": "P2_1/c", "property": "electric field gradients and quadrupole couplings", "method": {"name": "r²SCAN+rVV10", "program": "dft", "known_error": "In our tests on 74 crystals, 83 quadrupole couplings of various elements lay typically 10% from the measured ones, and within 25% four times in five, though small ones can be far off."}, "notes": ["The gradients are for atoms at rest. Vzz is the tensor's principal value of largest size. A coupling is the size of eQVzz/h, for the isotope's tabulated quadrupole moment Q (Stone, IAEA, INDC(NDS)-0833, 2021). A site's number counts its element's sites in the structure's order.", "Our tests had no ²H, and no ¹⁴N in a molecule. Where water or a CH₃, NH₃ or NH₄ group turns, a measured coupling is an average, and can be far smaller.", "The remaining notes are on the crystal's structure and ground state.", "The gap in r²SCAN+rVV10 is typically 20 to 30% too narrow, by our tests."], "structure": {"cell": {"a": 5.129, "b": 6.155, "c": 16.262, "beta": 90.86}, "sites": [["Zn", "4e", 0.1922, 0.2243, 0.445], ["P", "4e", 0.3126, 0.0271, 0.6154], ["O", "4e", 0.1729, 0.6842, 0.0884], ["O", "4e", 0.2159, 0.2242, 0.5638], ["O", "4e", 0.2597, 0.0796, 0.7065], ["O", "4e", 0.3921, 0.0008, 0.3941], ["N", "4e", 0.2242, 0.531, 0.7227], ["N", "4e", 0.2709, 0.5207, 0.3995], ["H", "4e", 0.059, 0.5587, 0.7577], ["H", "4e", 0.1289, 0.6324, 0.4125], ["H", "4e", 0.2121, 0.6212, 0.6689], ["H", "4e", 0.2347, 0.1352, 0.2108], ["H", "4e", 0.2819, 0.5134, 0.3369], ["H", "4e", 0.3903, 0.572, 0.7556], ["H", "4e", 0.4423, 0.5876, 0.42]], "relaxed_in": "r²SCAN+rVV10", "starting_structure": "a measured one from the Crystallography Open Database"}, "values": {"sites": {"Zn": {"Vzz_1e21_V_per_m2": 2.05, "asymmetry": 0.6, "isotope": "67Zn", "quadrupole_coupling_size_MHz": 6.04, "highest_NQR_line_MHz": 1.71}, "P": {"Vzz_1e21_V_per_m2": 0.61, "asymmetry": 0.78}, "O1": {"Vzz_1e21_V_per_m2": 8.93, "asymmetry": 0.37, "isotope": "17O", "quadrupole_coupling_size_MHz": 5.53, "highest_NQR_line_MHz": 1.62}, "O2": {"Vzz_1e21_V_per_m2": 8.82, "asymmetry": 0.36, "isotope": "17O", "quadrupole_coupling_size_MHz": 5.46, "highest_NQR_line_MHz": 1.6}, "O3": {"Vzz_1e21_V_per_m2": 7.9, "asymmetry": 0.07, "isotope": "17O", "quadrupole_coupling_size_MHz": 4.89, "highest_NQR_line_MHz": 1.47}, "O4": {"Vzz_1e21_V_per_m2": 9.56, "asymmetry": 0.28, "isotope": "17O", "quadrupole_coupling_size_MHz": 5.92, "highest_NQR_line_MHz": 1.75}, "N1": {"Vzz_1e21_V_per_m2": -0.32, "asymmetry": 0.58, "Vzz_axis": "at 83° to the line to its nearest atom, an H", "isotope": "14N", "quadrupole_coupling_size_MHz": 0.158, "highest_NQR_line_MHz": 0.142}, "N2": {"Vzz_1e21_V_per_m2": -4.81, "asymmetry": 0.2, "Vzz_axis": "at 65° to the line to its nearest atom, an H", "isotope": "14N", "quadrupole_coupling_size_MHz": 2.38, "highest_NQR_line_MHz": 1.9}, "H1": {"Vzz_1e21_V_per_m2": 2.42, "asymmetry": 0.01, "isotope": "2H", "quadrupole_coupling_size_MHz": 0.167, "highest_NQR_line_MHz": 0.126}, "H2": {"Vzz_1e21_V_per_m2": 3.09, "asymmetry": 0.09, "isotope": "2H", "quadrupole_coupling_size_MHz": 0.214, "highest_NQR_line_MHz": 0.165}, "H3": {"Vzz_1e21_V_per_m2": 2.52, "asymmetry": 0.03, "isotope": "2H", "quadrupole_coupling_size_MHz": 0.174, "highest_NQR_line_MHz": 0.132}, "H4": {"Vzz_1e21_V_per_m2": 2.42, "asymmetry": 0.02, "isotope": "2H", "quadrupole_coupling_size_MHz": 0.167, "highest_NQR_line_MHz": 0.127}, "H5": {"Vzz_1e21_V_per_m2": 3.34, "asymmetry": 0.09, "isotope": "2H", "quadrupole_coupling_size_MHz": 0.231, "highest_NQR_line_MHz": 0.178}, "H6": {"Vzz_1e21_V_per_m2": 2.81, "asymmetry": 0.02, "isotope": "2H", "quadrupole_coupling_size_MHz": 0.194, "highest_NQR_line_MHz": 0.147}, "H7": {"Vzz_1e21_V_per_m2": 3.24, "asymmetry": 0.08, "isotope": "2H", "quadrupole_coupling_size_MHz": 0.224, "highest_NQR_line_MHz": 0.173}}}, "ground_state": {"method": "r²SCAN+rVV10", "program": "dft", "energy_above_hull_meV_per_atom": 0, "magnetic_order": "none"}, "notes_on_the_results": {"notes": ["By Löwdin's projections, N1's p orbital along the axis of Vzz holds 1.43 electrons, and the two across it 1.42 each on average; N2's p orbital along the axis of Vzz holds 1.72 electrons, and the two across it 1.36 each on average. These counts move charge from anions to cations, so they compare only between sites with like neighbours, and to about 0.03 electron. In our tests such counts followed large changes of a gradient, but not always those of about 10%."]}, "run_times": {"this_property": ["r²SCAN+rVV10 single point with electric field gradients (60 atoms, 80 k-points): 22 s on 16 vCPUs (AMD EPYC).", "r²SCAN+rVV10 single point (60 atoms, 80 k-points): 37 s on 16 vCPUs (AMD EPYC).", "Together these used 16 vCPU-minutes."]}}